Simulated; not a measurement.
{"formula": "MgPtAu", "space_group": "Cmcm", "property": "plasma frequency and Fermi velocity", "method": {"name": "r²SCAN", "program": "The DFT code and BoltzTraP2 26.3.1", "known_error": "In our tests on 28 metals, its plasma frequencies missed the measured ones by 13% in the median and were mostly too high, most of all in the magnets Fe and FeSn, at 1.7 and 2.6 times the measured."}, "notes": ["BoltzTraP2 interpolated the bands from 342 irreducible k-points. The sums over the Fermi surface are at 300 K, without spin–orbit coupling. The plasma frequency is Drude's, unscreened. All electrons are taken to have one mean free path λ, which isn't calculated. Correlations that make electrons heavier are left out."], "values": {"plasma_frequency_eV": 5.84, "rms_fermi_velocity_1e5_m_per_s": 8.46, "resistivity_times_mean_free_path_1e-16_ohm_m2": 12.6, "lowest_plasma_frequency_eV": 5.27, "highest_plasma_frequency_eV": 6.26, "resistivity_times_mean_free_path_along_best_axis_1e-16_ohm_m2": 11.5, "resistivity_times_mean_free_path_along_worst_axis_1e-16_ohm_m2": 14.9}, "structure": {"cell": {"a": 3.953, "b": 12.264, "c": 4.07}, "sites": [["Mg", "4c", 0, 0.1006, 0.25], ["Pt", "4c", 0, 0.7499, 0.25], ["Au", "4c", 0, 0.4191, 0.25]], "relaxed_in": "r²SCAN", "starting_structure": "a calculated one from the Alexandria database"}, "ground_state": {"method": "r²SCAN", "program": "dft", "energy_above_hull_meV_per_atom": 76, "magnetic_order": "none"}, "notes_on_the_results": {"notes": ["The plasma frequency is 6.26 eV along c, 5.95 along b and 5.27 along a, with a root mean square of 5.84. On their own k-mesh, these sums have 0.30 states per eV and atom at the Fermi level.", "The resistivity times λ is 11.5 × 10⁻¹⁶ Ω m² along c, 11.8 along b and 14.9 along a, with a harmonic mean of 12.6."]}, "run_times": {"this_property": ["r²SCAN single point with band energies (6 atoms, 480 k-points, bands at 136 k-points): 19 s on 4 vCPUs (Intel Xeon).", "r²SCAN single point with band energies, 2 runs (6 atoms, 480 k-points): 8 s (bands at 320 k-points) and 13 s (bands at 342 k-points) on 16 vCPUs.", "BoltzTraP2, band interpolation and Boltzmann transport, 2 runs (6 atoms, 4 bands): 12 s (136 irreducible k-points) and 12 s (342 irreducible k-points) on 4 vCPUs (AMD EPYC).", "Together these used 8.5 vCPU-minutes."]}}